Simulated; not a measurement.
{"formula": "CaFeCoC2", "space_group": "I-4m2", "property": "plasma frequency and Fermi velocity", "method": {"name": "r²SCAN", "program": "The DFT code and BoltzTraP2 26.3.1", "known_error": "In our tests on 28 metals, its plasma frequencies missed the measured ones by 13% in the median and were mostly too high, most of all in the magnets Fe and FeSn, at 1.7 and 2.6 times the measured."}, "notes": ["BoltzTraP2 interpolated the bands from 338 irreducible k-points. The sums over the Fermi surface are at 300 K, without spin–orbit coupling. The plasma frequency is Drude's, unscreened. All electrons are taken to have one mean free path λ, which isn't calculated. Correlations that make electrons heavier are left out.", "The remaining notes are on the crystal's structure and ground state.", "r²SCAN puts the magnetic metals Cr, Fe and Co too low in energy beside many of their compounds, so one that has been made can seem unstable, most of all where that element is among its competing phases."], "structure": {"cell": {"a": 3.397, "c": 9.965}, "sites": [["Ca", "2a", 0, 0, 0], ["Fe", "2c", 0, 0.5, 0.25], ["Co", "2d", 0, 0.5, 0.75], ["C", "4e", 0, 0, 0.3359]], "relaxed_in": "r²SCAN", "starting_structure": "a calculated one from the Alexandria database"}, "values": {"plasma_frequency_eV": 3.7, "rms_fermi_velocity_1e5_m_per_s": 3.86, "resistivity_times_mean_free_path_1e-16_ohm_m2": 15.3, "lowest_plasma_frequency_eV": 3.18, "highest_plasma_frequency_eV": 3.94, "resistivity_times_mean_free_path_along_best_axis_1e-16_ohm_m2": 13.8, "resistivity_times_mean_free_path_along_worst_axis_1e-16_ohm_m2": 19.3}, "ground_state": {"method": "r²SCAN", "program": "dft", "energy_above_hull_meV_per_atom": 213, "magnetic_order": "none"}, "notes_on_the_results": {"notes": ["The plasma frequency is 3.94 eV in the ab plane and 3.18 along c, with a root mean square of 3.70. On their own k-mesh, these sums have 0.40 states per eV and atom at the Fermi level.", "The resistivity times λ is 13.8 × 10⁻¹⁶ Ω m² in the ab plane and 19.3 along c, with a harmonic mean of 15.3."]}, "run_times": {"this_property": ["r²SCAN single point with band energies, 3 runs (5 atoms, 800 k-points): from 10 s (bands at 117 k-points) to 18 s (bands at 320 k-points) on 4 vCPUs (AMD EPYC), summing to 43 s.", "BoltzTraP2, band interpolation and Boltzmann transport, 2 runs (5 atoms, 5 bands): 5 s (117 irreducible k-points) and 6 s (338 irreducible k-points) on 4 vCPUs (AMD EPYC).", "Together these used 3.6 vCPU-minutes."]}}